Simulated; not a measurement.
{"fragment": "NCCN", "formula": "C2N2", "face": "Ir(211)", "about": "Part of a survey of atoms and small clusters of C, B, Si and P, some with N or O, which a precursor or co-reactant might leave in the thermal atomic layer deposition of Ir on itself. The slab was cut from the crystal at rev-vdW-DF2's lattice (a = 3.859 Å), and is 8.5 Å thick, with its lowest 50% of atoms held. It has (111) terraces three atoms wide, between (100) steps. In rev-vdW-DF2's tests of this slab with Cl, CO and an adatom, a finer k-mesh than the energies' moved an energy of adsorption by up to 0.008 eV (0.4%), a wider cell (where the site was the same) by 0.009 eV (0.5%), and more held layers by 0.02 eV (1.2%), where the percentages are of those energies' mean size.", "method": "Plane-wave PAW DFT. rev-vdW-DF2 made the structures and vibrations, from starts that learned potentials proposed, and r²SCAN+rVV10, optB88-vdW and RPBE are single points on those structures. optB88-vdW is close kin to rev-vdW-DF2, so their agreement shows little, and RPBE has no dispersion, so it binds large fragments too weakly. A star marks what is adsorbed. Each fragment is alone in its cell on a clean face, where a film that grows is crowded and rough. Energies are electronic, with no zero-point energy unless they say so. The slab is Ir72, with its lowest 36 atoms held, in a cell of 1.09 nm² by 25 Å, with a dipole correction. Its k-mesh is 2×2 shifted for structures and 3×3 shifted for energies, which are extrapolated from a Gaussian smearing of 0.2 eV. Each energy had a search for lower electronic states. rev-vdW-DF2's also tested for a magnet, and the other methods have spin only where it found one. Free molecules and solids were relaxed in rev-vdW-DF2 too, in cells and meshes of their own, and each method has one cutoff for them and the slab. Atoms count as bonded within 1.22 times the sum of their covalent radii plus 0.1 Å, and hollows of different stacking aren't told apart. Wavenumbers are with the slab held still, so by the reduced mass the stretch of a bond to one of its atoms is too low, by up to about half where that atom is much the lighter.", "search": "The learned potential PET-MAD relaxed 112 starts, which were made by docking it at random sites. It then tried 64 changes to the lowest. Another learned potential relaxed 144 more starts. DFT relaxed 5 of the proposed structures.", "known_errors": ["Against 9 binding energies of H, O and small molecules on Ru, Rh and Ir, derived from measurements, the mean absolute error was 0.33 eV (29% of the mean size) in rev-vdW-DF2, 0.49 (43%) in r²SCAN+rVV10, 0.33 (29%) in optB88-vdW and 0.29 (25%) in RPBE. In rev-vdW-DF2, all of them were too strong. RPBE's error is mostly that of NH₃ and two alkanes, which it binds too weakly or not at all. In rev-vdW-DF2, 7 differences between them of over 0.2 eV (0.61 on average) were 25% off, and 100% had the right sign. So rev-vdW-DF2 missed our pass mark (0.2 eV and 25%, with differences under 50% off and 85% right in sign). Trends between faces are barely tested. No measured case had a halogen, a precursor or a large ligand, or was on Mo or a compound.", "No measured case had B, Si, P, a bare cluster or a C–C scission, and the error in an energy of formation grows with each atom.", "A random 75 early fragments were searched again, about three times as hard and from another seed. In rev-vdW-DF2 that found a state over 0.1 eV lower (3% of a mean formation energy) in 6 of them, by at most 0.8 eV. The larger ones among them had had about 50 to 65 starts on PET-MAD, where later ones have 112."], "first_starts_that_became_something_else_on_PET-MAD": {"2 CN*": 5}, "formation_energy_eV": {"reaction": "2 NH3(g) + 2 CH4(g) → NCCN* + 7 H2(g)", "rev-vdW-DF2": 4.59, "r²SCAN+rVV10": 5.07, "optB88-vdW": 4.55, "RPBE": 5.64, "range": "1.09 eV, 22% of their mean size (0.52 eV without RPBE)", "signs": "agree"}, "in_rev-vdW-DF2": {"bonded": "N to 3 Ir; C to 2 Ir", "bonds_to_the_slab_Å": {"N1–Ir(s)": [2.03, 2.03, 2.1], "C2–Ir(s)": [2.12, 2.12]}, "own_bonds_Å": {"N1–C2": 1.44, "C2–C3": 1.42, "C3–N4": 1.17}, "bader_charge_e": -0.89, "bader_charges_e": {"N1": -0.88, "C2": 0.17, "C3": 0.86, "N4": -1.05}, "work_function_eV": {"clean": 5.53, "with_it": 6.27}, "d_band_centre_of_the_bonded_atoms_when_clean_eV": -2.1, "largest_move_of_a_slab_atom_Å": 0.12, "wavenumbers_cm-1": "60 80 288 321 345 451 478 528 661 853 1095 2191", "poses_and_their_eV_above_it_on_the_structures_mesh": [["N to 3 Ir; C to 2 Ir", 0.0], ["C to 1 Ir; C to 2 Ir; N to 2 Ir", 0.07], ["N to 1 Ir (×2); C to 1 Ir (×2)", 0.07], ["N to 2 Ir; C to 2 Ir", 0.08], ["N to 2 Ir; C to 1 Ir", 0.09]], "structure_Å": "N1 0.00 0.00 0.08; C2 -0.74 -0.91 0.92; C3 -0.61 -0.74 2.32; N4 -0.52 -0.64 3.48; Ir(s) -1.27 0.70 -1.35; Ir(s) 0.94 -1.10 -1.35; Ir(s) 1.25 1.54 -0.61; Ir(s) -2.66 -1.12 0.05; Ir(s) -0.56 -2.83 0.05"}, "run_times": ["a search for a fragment's poses with the learned potential PET-MAD (76 atoms): 879 s on 16 vCPUs (Intel Xeon).", "relaxations with a learned potential, and not DFT (76 atoms): 17 s on one shared H100.", "rev-vdW-DF2 relaxation of a slab, 6 runs (72 to 76 atoms): 37 to 380 s each on 16 vCPUs (AMD EPYC, Intel Xeon).", "rev-vdW-DF2 single point on a slab, with a search for lower electronic states, 4 runs (72 to 76 atoms): 23 to 496 s each on 16 vCPUs (AMD EPYC, Intel Xeon).", "r²SCAN+rVV10 single point on a slab, with a search for lower electronic states, 2 runs (72 to 76 atoms): 120 to 354 s each on 16 vCPUs (AMD EPYC, Intel Xeon).", "optB88-vdW single point on a slab, with a search for lower electronic states, 2 runs (72 to 76 atoms): 48 to 188 s each on 16 vCPUs (AMD EPYC, Intel Xeon).", "RPBE single point on a slab, with a search for lower electronic states, 2 runs (72 to 76 atoms): 37 to 69 s each on 16 vCPUs (AMD EPYC, Intel Xeon).", "rev-vdW-DF2 force constants of an adsorbate by finite differences in the DFT code (76 atoms): 465 s on 16 vCPUs (AMD EPYC)."]}